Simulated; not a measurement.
{"formula": "KIn2F7", "space_group": "Immm", "property": "refractive index and optical absorption", "method": {"name": "r²SCAN by independent particles, moved to HSE06's gap, without excitons, local fields, phonons or spin–orbit coupling", "program": "dft", "known_error": "In our tests on 54 crystals with direct gaps over 1.2 eV, it missed the refractive index measured below the gap by 3% on average, while Abbe numbers were about a quarter too high, and absorption near the edge was often only half the measured."}, "notes": ["The onsets rest on HSE06's gap, which is too narrow in such halides, and leave out excitons, which lower a real edge and so take back part of that error. In our tests on five, that gap lay from 1.5 eV under the measured edge of absorption to 0.3 above it.", "The remaining notes are on the crystal's structure and ground state.", "The gap of a halide in r²SCAN is typically 25 to 35% too narrow, by our tests."], "structure": {"cell": {"a": 6.662, "b": 8.186, "c": 10.788}, "sites": [["K", "2a", 0, 0, 0], ["K", "2d", 0.5, 0, 0.5], ["In", "8l", 0, 0.2465, 0.308], ["F", "4h", 0, 0.2004, 0.5], ["F", "4i", 0, 0, 0.2601], ["F", "4j", 0.5, 0, 0.1666], ["F", "16o", 0.1888, 0.2696, 0.1438]], "relaxed_in": "r²SCAN", "starting_structure": "a measured one from the Crystallography Open Database"}, "values": {"refractive_index_at_long_wavelengths": 1.47, "electronic_permittivity": 2.16, "refractive_index_at_589_nm": 1.48, "refractive_index_at_589_nm_by_polarisation": {"along a": 1.48, "along b": 1.47, "along c": 1.48}, "birefringence_at_long_wavelengths": 0.011, "birefringence_at_589_nm": 0.013, "abbe_number": 78, "onset_of_direct_absorption_at_1_per_μm_eV": 6.68, "onset_above_band_gap_eV": 0.49, "onset_of_direct_absorption_at_10_per_μm_eV": 7.53, "direct_absorption_at_589_nm_per_μm": 0, "efficiency_of_an_ideal_solar_cell_0.5_μm_thick_by_direct_absorption_percent": 0.0}, "ground_state": {"method": "r²SCAN", "program": "dft", "energy_above_hull_meV_per_atom": 0, "magnetic_order": "none"}, "notes_on_the_results": {"notes": ["Every transition is moved up by 1.40 eV, which makes the least direct gap 6.21 eV, as in HSE06. That is also its band gap, to within 0.02 eV.", "The transition across r²SCAN's least direct gap, at Γ, is weak: its Kane energy 2|p|²/m is 0.36 eV, as a mean over polarisations (1.1 along a, 0.00 along b and 0.00 along c). The first transition at that point whose mean Kane energy is 1 eV or more lies 0.61 eV higher.", "Direct absorption that is under 1 per μm, but can still matter in a thick piece, begins at the least direct gap of 6.21 eV.", "Some polarisation reaches 1 per μm at 6.28 eV, and at 7.15 eV all of them do, a spread of 0.88 eV. By axis, it is first reached at 6.28 eV along a, 7.15 eV along b and 6.68 eV along c.", "Up to 13 eV, the mean ε₂, smoothed by 0.1 eV, has a peak of 1.1 at 8.9 eV.", "The remaining notes are on the crystal's structure and ground state.", "The crystal's relaxation began in space group P2_1/m with 40 atoms in the primitive cell, and ended within 0.03 Å of the higher symmetry of space group Immm."]}, "run_times": {"this_property": ["HSE06 single point with band energies (20 atoms, 3×3×3 k-mesh, bands at 5 k-points): 23 s on 16 vCPUs (AMD EPYC).", "r²SCAN single point with independent-particle optics (20 atoms, 72 k-points, 36-point k-mesh for the optics, 147 bands, k·p interpolation between the k-points): 68 s on 4 vCPUs (AMD EPYC).", "r²SCAN single point with independent-particle optics (20 atoms, 72 k-points, 1 k-point for the optics, 39 empty bands): 17 s on 4 vCPUs (AMD EPYC).", "Together these used 12 vCPU-minutes."]}}